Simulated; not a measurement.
{"formula": "La2In5Bi5", "space_group": "C2/m", "property": "plasma frequency and Fermi velocity", "method": {"name": "r²SCAN+rVV10", "program": "The DFT code and BoltzTraP2 26.3.1", "known_error": "In our tests on 28 metals, its plasma frequencies missed the measured ones by 13% in the median and were mostly too high, most of all in the magnets Fe and FeSn, at 1.7 and 2.6 times the measured."}, "notes": ["BoltzTraP2 interpolated the bands from 3333 irreducible k-points. The sums over the Fermi surface are at 300 K, without spin–orbit coupling. The plasma frequency is Drude's, unscreened. All electrons are taken to have one mean free path λ, which isn't calculated. Correlations that make electrons heavier are left out."], "structure": {"cell": {"a": 17.535, "b": 4.844, "c": 10.585, "beta": 125.76}, "sites": [["La", "4i", 0.1458, 0, 0.5348], ["In", "2a", 0, 0, 0], ["In", "4i", 0.0806, 0, 0.8036], ["In", "4i", 0.2028, 0, 0.2467], ["Bi", "2d", 0, 0.5, 0.5], ["Bi", "4i", 0.2905, 0, 0.9379], ["Bi", "4i", 0.4109, 0, 0.7309]], "relaxed_in": "r²SCAN+rVV10", "starting_structure": "a calculated one from the Alexandria database"}, "values": {"plasma_frequency_eV": 3.48, "rms_fermi_velocity_1e5_m_per_s": 5.82, "resistivity_times_mean_free_path_1e-16_ohm_m2": 25.7, "lowest_plasma_frequency_eV": 2.16, "highest_plasma_frequency_eV": 4.27, "resistivity_times_mean_free_path_along_best_axis_1e-16_ohm_m2": 18.6, "resistivity_times_mean_free_path_along_worst_axis_1e-16_ohm_m2": 55.6}, "ground_state": {"method": "r²SCAN+rVV10", "program": "dft", "energy_above_hull_meV_per_atom": 97, "magnetic_order": "none"}, "notes_on_the_results": {"notes": ["The plasma frequency is 4.27 eV at 3° from [10−1], 3.68 along b and 2.16 at 23° from the normal to the ab plane, with a root mean square of 3.48. On their own k-mesh, these sums have 0.42 states per eV and atom at the Fermi level.", "The resistivity times λ is 18.6 × 10⁻¹⁶ Ω m² along [10−1], 22.2 along b and 55.6 at 21° from the normal to the ab plane, with a harmonic mean of 25.7."]}, "run_times": {"this_property": ["r²SCAN+rVV10 single point with band energies, 10 runs (12 atoms, 135 k-points): from 13 s (bands at 64 k-points) to 2.5 min (bands at 1,231 k-points) on 16 vCPUs, summing to 11 min.", "BoltzTraP2, band interpolation and Boltzmann transport, 4 runs (12 atoms, 5 bands): from 3 s (64 irreducible k-points) to 9 s (1,231 irreducible k-points) on 4 vCPUs (AMD EPYC), summing to 21 s.", "BoltzTraP2, band interpolation and Boltzmann transport (12 atoms, 5 bands, 3,333 irreducible k-points): 32 s on 32 vCPUs (AMD EPYC).", "Together these used 3.3 vCPU-hours."]}}